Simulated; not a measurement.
{"formula": "Mg2CrV3S8", "space_group": "R-3m", "property": "magnetic ground state among collinear orders", "method": {"name": "r²SCAN", "program": "dft", "known_error": "On insulators without a U in our tests, it told rightly whether a magnet has a net moment or is an antiferromagnet in 124 of 135, missed measured ordered moments by 0.4 μB on average, and gave an order to 9 of 22 that really have none. Its competing phases and elements may have used any of our builds. Put on one zero, their energies agreed within 0.13 meV per atom in nine of ten, but about one magnetic run in fifty ended in another state."}, "notes": ["The moments are spins alone, and a site's is that within a sphere whose radius is about 0.4 of its atom's shortest bond.", "A label such as S1 counts that element's sites, in the structure's order."], "caution": "Some of these results are doubtful; see the notes after them.", "values": {"magnetic_order": "ferromagnetic", "kind_of_order_is_decided_in_this_method": true, "net_moment_μB_per_formula_unit": 9.0, "magnetisation_T": 0.39, "site_moments_μB": {"Cr": 2.82, "V": 1.76, "S1": -0.06, "S2": -0.04}, "list_of_orders": [{"order": "parallel spins", "energy_meV_per_magnetic_atom": 0}, {"order": "spins opposed in none of the V–V pairs at 3.59 Å, half of the Cr–V pairs at 3.65 Å and none of the V–V pairs at 6.21 Å", "energy_meV_per_magnetic_atom": 10.4}, {"order": "spins opposed in 1/3 of the V–V pairs at 3.59 Å, 1/6 of the Cr–V pairs at 3.65 Å and 2/3 of the V–V pairs at 6.21 Å", "energy_meV_per_magnetic_atom": 10.8}, {"order": "Cr opposed to V (spins opposed in none of the V–V pairs at 3.59 Å, all of the Cr–V pairs at 3.65 Å and none of the V–V pairs at 6.21 Å)", "energy_meV_per_magnetic_atom": 29}]}, "structure": {"cell": {"a": 7.176, "c": 18.021}, "sites": [["Mg", "6c", 0, 0, 0.3744], ["Cr", "3a", 0, 0, 0], ["V", "9d", 0.5, 0, 0.5], ["S", "6c", 0, 0, 0.2389], ["S", "18h", 0.1503, 0.8497, 0.0855]], "relaxed_in": "r²SCAN", "starting_structure": "a calculated one from the Alexandria database"}, "ground_state": {"method": "r²SCAN", "program": "dft", "energy_above_hull_meV_per_atom": 42}, "notes_on_the_results": {"notes": ["By their coarse meshes of k-points, the list's energies can be several meV off.", "The crystal's relaxation began in space group R3m with 14 atoms in the primitive cell, and ended within 0.03 Å of the higher symmetry of space group R-3m.", "This is the lowest state found from ten collinear starts. The list's distances and energies, per Cr or V atom, are from rougher runs with fewer k-points, on the structure relaxed from parallel spins. With the two compared states relaxed and with the full k-points, the best other state lies 7.2 meV per Cr or V atom higher. The list leaves out further states, from +19.7 up.", "Calculated moments can open a gap as narrow as this crystal's in one that is really a metal, as r²SCAN's do in TaSe₂, though a real gap may also be wider."]}}